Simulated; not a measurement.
{"film": "borophosphosilicate glass with three B and two P to 14 Si", "gas": "He", "method": "Plane-wave PAW DFT in VASP 6.6.1, at Γ, in fixed periodic cells with one neutral molecule or atom of the gas. The learned potential PET-MAD-S 1.6, with D3, proposed the sites and paths, and chose the optimiser's steps. Any structure here was then relaxed on r²SCAN+rVV10's own forces, with a cutoff of 400 eV and VASP's standard PAW datasets for most non-metals. Those settings also gave the vibrations, and leave multiple bonds such as N₂'s about 1% too long. Energies are single points at those structures, with more accurate datasets and a cutoff of 600 eV, in r²SCAN+rVV10, rev-vdW-DF2, PBE0-D3(BJ) and r²SCAN. The last lacks long-range dispersion, and any of them may prefer another site or path than the first's. Spin is assumed to be absent. Energies have no zero-point or thermal term, unless they say so.", "cells": "The film is modelled by 5 periodic cells, with no surface, which were chosen from 12 for a low energy and a wide gap. Each was built from chosen groups, with no dangling bond, by Wooten, Winer and Weaire's bond switching on our own rough springs, at a chosen 2.18 g/cm³, so its chemistry is assumed, and a deposited film has more defects. The learned potential PET-MAD-S 1.6 then relaxed each, with or without a brief anneal, and kept whichever of 40 or more local disturbances lowered it, and r²SCAN+rVV10 relaxed it to zero stress. This case tried 5 of them, with their atoms relaxed again in VASP.", "check_against_measurements": "This case has no verdict of its own. r²SCAN+rVV10's medians, with zero-point energy, were compared with measurements by marks that were set beforehand. Plain, melt-quenched amorphous SiO₂ passes, against silica glass. For He, Ne, H₂, O₂, Ar and N₂ the barriers to diffusion are off by 0.11 eV (14%) on average, and the permeabilities, at 200 to 1,000 °C, by a factor of 5. With Kr too, the permeabilities' activation energies are off by 0.16 eV (19%). Ar's barriers are too high, and O₂'s and N₂'s too low. SiO₂ of ordinary density that was built by bond switching is too open: its permeabilities are about 30 times too high, and their activation energies just miss their mark of 25%. A looser set of four barriers to diffusion, whose real films may differ from these cells, is off by 44%, and misses its mark of 35%. He's in amorphous ZrSiO₄ is within 1%, and water's is too low by under 10% in SiO₂ and by about a quarter in porous SiCOH, but H₂'s in hydrogenated carbon is six times too high. Against membranes that probably have pores or defects, with no mark, the activation energies of He and H₂ in SiC:H are six to eight times too high, and in the most methylated SiCOH, He's is about 20% too high and CO₂'s a third of the measured one. So a deposited film may pass a gas far more easily than these cells do.", "known_errors": "These are of the barrier to permeation in r²SCAN+rVV10, with percentages of the values' mean size. A case's cells scatter by 0.42 eV (37%) on average, as a standard deviation, so a median of five is itself rough. In cells of 22 films, nearly all of light elements, eight k-points or single points in a second code (our DFT code) each moved it by under 0.01 eV (under 1%) on average. Relaxing at the final settings moved it by 0.02 eV (1%), mostly through one cell that fell by a fifth. In the learned potential, eight copies of the cell with one molecule lowered it by 0.04 eV (3%) on average, and by up to 0.12 eV, in the 20 that converged. A harder search from another seed gave the same value, to 0.03 eV, in 24 of 28 cells, a lower one in two, a higher one in one, and no path in one. ", "film_alone": {"atoms_in_a_cell": {"Si": 28, "B": 6, "P": 4, "O": 75}, "density_g_per_cm3": 2.26, "median_gap_at_Γ_eV": {"r²SCAN+rVV10": 5.76, "rev-vdW-DF2": 5.02, "PBE0-D3(BJ)": 7.77, "r²SCAN": 5.89}}, "definitions": "A cell's path is the lowest that was found on which the gas can go on without end, in any one direction, through the periodic film. A window is a narrow place between two voids, and a top is a maximum of the energy along a path. The barrier to permeation is the highest top's energy minus the free gas's, and is negative where the whole path lies below that. The barrier to diffusion is that top's energy minus the cell's lowest site's, for a gas that has come to equilibrium among the sites. The gas has to stay whole, with no new covalent bond, though it may bind to a metal's ion, and H₂O, NH₃, HF and H₂ to any cation. Nothing here includes pinholes, cracks, grain boundaries, pores wider than a cell or transport after a reaction, any of which can carry far more in a real film. The potential searched the windows, dropping any hop in which the gas reacts, and it alone shows that a path joins up. DFT converged those of its tops that could be the highest, and their rivals, and then relaxed to both sides of the highest. A ring is a loop of the film's bonds at that top. The gas is followed in straight lines from the top to the minima on both sides, and may cross the smallest ring well before or after the top, which counts only if that ring is still whole. A larger ring is also named if one was found around the gas at the top. A top's lowest vibration is taken for the one along the path, and is left out. The gas's vibrations are harmonic, with the film held. One whose force constant is negative or under 0.05 eV/Å² is listed as soft, and is raised to that wherever it's used. The film's strain energy is that of its atoms as they stand, with the gas taken away, minus the relaxed film's. Two of the film's atoms count as bonded up to 0.33 Å beyond their covalent radii's sum, but not a metal to a metal, Si or Ge, nor two cations that only share an edge. A bond is listed as broken or made only if their distance also changes by more than 0.5 Å.", "cells_with_a_value": 5, "median_barrier_to_permeation_eV": {"r²SCAN+rVV10": 0.17, "rev-vdW-DF2": 0.21, "PBE0-D3(BJ)": 0.18, "r²SCAN": 0.22}, "methods_with_dispersion_agree_on_that": {"on_the_sign": true, "spread_eV": 0.04, "as_a_percent_of_r²SCAN+rVV10's": 24}, "median_barrier_to_diffusion_eV": {"r²SCAN+rVV10": 0.21, "rev-vdW-DF2": 0.26, "PBE0-D3(BJ)": 0.23, "r²SCAN": 0.22}, "r²SCAN+rVV10's_medians_with_the_gas's_zero-point_energy_eV": {"permeation": 0.21, "diffusion": 0.23}, "rough_permeability": {"about": "By transition-state theory at each cell's highest top alone: (kT/h) × (q_top/q_gas) × exp(−E/kT) × L²/(3V) ÷ RT. E is the barrier to permeation with no zero-point energy, L the path's repeat and V the cell's volume. q_top is the partition function of the gas's vibrations there, less the lowest, and q_gas the free ideal gas's in a unit volume, both from the bottoms of their wells. Every method takes r²SCAN+rVV10's vibrations. For a dilute gas, the flux through a film is this times the difference in pressure, divided by the thickness. It leaves out other paths and tops, tunnelling, the film's own motion and any change in the film on heating. It's therefore uncertain by a power of ten at best, and by many where the barrier is high, the film is cold or the cells differ.", "median_log10_of_mol_per_m_s_Pa": {"25 °C": {"r²SCAN+rVV10": -16.1, "rev-vdW-DF2": -16.6, "PBE0-D3(BJ)": -16.2, "r²SCAN": -16.9}, "200 °C": {"r²SCAN+rVV10": -14.9, "rev-vdW-DF2": -15.2, "PBE0-D3(BJ)": -14.9, "r²SCAN": -15.4}, "400 °C": {"r²SCAN+rVV10": -14.2, "rev-vdW-DF2": -14.5, "PBE0-D3(BJ)": -14.3, "r²SCAN": -14.6}, "900 °C": {"r²SCAN+rVV10": -13.6, "rev-vdW-DF2": -13.8, "PBE0-D3(BJ)": -13.7, "r²SCAN": -13.8}}, "r²SCAN+rVV10's_in_each_cell": {"25 °C": [-16.1, -19.5, -19.2, -15.8, -14.9], "200 °C": [-14.9, -17.2, -17.0, -14.7, -14.1], "400 °C": [-14.2, -16.0, -15.8, -14.2, -13.7], "900 °C": [-13.5, -14.8, -14.6, -13.6, -13.2]}}, "by_cell": {"cell 1": {"search": "The potential tried 74 windows and relaxed 26 hops among 25 sites, in 7,788 force calls. The path repeats after 16.4 Å. DFT was run at 4 of its 8 tops, and at 0 of rival paths.", "highest_top": {"energy_above_the_free_gas_eV": {"r²SCAN+rVV10": 0.17, "rev-vdW-DF2": 0.21, "PBE0-D3(BJ)": 0.18, "r²SCAN": 0.22}, "r²SCAN+rVV10": {"it_is": "a converged saddle", "zero-point_energy_above_the_free_gas's_eV": 0.04, "gas's_wavenumbers_per_cm": [230, 420], "nearest_contacts_Å": "He···O 2.31, He···O 2.52, He···O 2.59, He···O 2.60, He···Si 2.63, He···B 2.71", "gas's_Bader_charge": -0.02, "from_its_centre_to_the_untouched_film's_nearest_atom_Å": 2.16, "film's_largest_move_Å": "O 0.17", "film's_strain_energy_eV": 0.04, "film's_bonds_changed": "none", "film's_atoms_within_4_Å_of_that_centre": "O 1.77 -1.28 0.75; O -0.11 1.93 -1.62; O -2.29 -0.62 1.04; O -2.33 0.53 -1.02; Si -1.55 1.93 -0.88; B -2.63 -0.57 -0.27; O -1.33 2.34 0.69; O -0.36 -2.04 2.09; Si 1.21 -2.23 1.98; O 1.44 0.28 -2.88; O -1.19 1.12 2.94; Si -1.94 -1.83 2.06; O 2.50 -1.71 -1.53; P 3.06 -1.47 -0.10; Si 0.70 1.70 -3.00; P -1.75 2.23 2.19; Si 1.76 -1.27 -2.91; O 3.73 -0.05 -0.13; O -3.27 -1.63 -0.85; O 0.40 -2.11 -3.08"}}, "barrier_to_diffusion_eV": {"r²SCAN+rVV10": 0.21, "rev-vdW-DF2": 0.26, "PBE0-D3(BJ)": 0.23, "r²SCAN": 0.22}, "the_step_across_that_top_in_r²SCAN+rVV10": {"gas's_move_Å": 4.8, "film's_largest_move_Å": 0.1, "smallest_ring_found_that_the_gas_passes_through": "Si₅BPO₇", "top_above_the_minima_on_its_two_sides,_at_the_relaxations'_settings_eV": [0.21, 0.15]}}, "cell 2": {"search": "The potential tried 74 windows and relaxed 27 hops among 27 sites, in 10,634 force calls. The path repeats after 11.6 Å. DFT was run at 2 of its 6 tops, and at 7 of rival paths.", "highest_top": {"energy_above_the_free_gas_eV": {"r²SCAN+rVV10": 0.34, "rev-vdW-DF2": 0.38, "PBE0-D3(BJ)": 0.35, "r²SCAN": 0.39}, "r²SCAN+rVV10": {"it_is": "a converged saddle", "zero-point_energy_above_the_free_gas's_eV": 0.05, "gas's_wavenumbers_per_cm": [360, 410], "nearest_contacts_Å": "He···O 2.33, He···O 2.35, He···O 2.39, He···B 2.59, He···O 2.71, He···O 2.83", "gas's_Bader_charge": -0.02, "from_its_centre_to_the_untouched_film's_nearest_atom_Å": 2.03, "film's_largest_move_Å": "O 0.33", "film's_strain_energy_eV": 0.14, "film's_bonds_changed": "none", "film's_atoms_within_4_Å_of_that_centre": "O -0.04 -1.94 1.28; O -0.48 2.16 0.78; O 0.77 -0.37 -2.23; B -0.06 1.67 1.97; O 0.47 2.05 -1.71; O -2.34 -1.55 0.36; O -1.42 0.72 -2.34; P 0.07 0.95 -2.74; Si 0.40 -1.97 -2.10; O -0.97 0.94 2.68; O 1.24 -2.62 -0.88; Si -0.13 3.02 -0.53; O -1.18 -2.15 -1.89; Si 1.28 -2.76 0.74; P -1.56 -2.35 1.47; O 1.22 1.91 2.40; Si -2.63 -2.00 -1.20; O 2.63 -2.11 1.30; O -1.92 -1.56 2.76; Si -1.15 -0.38 3.58; O 3.76 -0.12 -1.16"}}, "barrier_to_diffusion_eV": {"r²SCAN+rVV10": 0.38, "rev-vdW-DF2": 0.42, "PBE0-D3(BJ)": 0.4, "r²SCAN": 0.39}, "the_step_across_that_top_in_r²SCAN+rVV10": {"gas's_move_Å": 2.8, "film's_largest_move_Å": 0.3, "smallest_ring_found_that_the_gas_passes_through": "Si₄BP₂O₇", "top_above_the_minima_on_its_two_sides,_at_the_relaxations'_settings_eV": [0.3, 0.04]}}, "cell 3": {"search": "The potential tried 74 windows and relaxed 29 hops among 24 sites, in 12,297 force calls. The path repeats after 11.6 Å. DFT was run at 2 of its 6 tops, and at 4 of rival paths.", "highest_top": {"energy_above_the_free_gas_eV": {"r²SCAN+rVV10": 0.33, "rev-vdW-DF2": 0.4, "PBE0-D3(BJ)": 0.34, "r²SCAN": 0.38}, "r²SCAN+rVV10": {"zero-point_energy_above_the_free_gas's_eV": 0.05, "gas's_wavenumbers_per_cm": [270, 480], "nearest_contacts_Å": "He···B 2.22, He···O 2.39, He···O 2.42, He···O 2.44, He···Si 2.55, He···O 2.55", "gas's_Bader_charge": -0.02, "from_its_centre_to_the_untouched_film's_nearest_atom_Å": 1.91, "film's_largest_move_Å": "O 0.41", "film's_strain_energy_eV": 0.12, "film's_bonds_changed": "none", "film's_atoms_within_4_Å_of_that_centre": "B 1.12 1.87 0.41; O 1.25 1.80 -0.95; O -1.51 -1.74 -0.76; O -0.99 -1.31 1.81; Si -0.77 -2.36 0.56; O -0.03 2.37 0.94; O -0.35 -0.37 -2.57; O 0.75 -2.66 0.21; O 2.23 -1.15 1.25; O 2.12 1.43 1.22; P -1.20 -1.50 -2.28; B 2.02 -2.21 0.44; Si 2.71 0.16 2.03; Si 0.66 2.77 -2.11; P -0.40 -1.56 3.25; O -0.62 2.31 -2.96; O -0.11 -0.13 3.81"}}, "barrier_to_diffusion_eV": {"r²SCAN+rVV10": 0.38, "rev-vdW-DF2": 0.47, "PBE0-D3(BJ)": 0.4, "r²SCAN": 0.39}, "the_step_across_that_top_in_r²SCAN+rVV10": {"gas's_move_Å": 7.0, "film's_largest_move_Å": 0.0, "smallest_ring_found_that_the_gas_passes_through": "Si₆BPO₈", "larger_ring_found_around_the_gas_at_the_top": "Si₅B₃PO₉", "top_above_the_minima_on_its_two_sides,_at_the_relaxations'_settings_eV": [0.39, 0.35]}}, "cell 4": {"search": "The potential tried 72 windows and relaxed 30 hops among 28 sites, in 5,264 force calls. The path repeats after 12.0 Å. DFT was run at 1 of its 4 tops, and at 2 of rival paths.", "highest_top": {"energy_above_the_free_gas_eV": {"r²SCAN+rVV10": 0.14, "rev-vdW-DF2": 0.17, "PBE0-D3(BJ)": 0.16, "r²SCAN": 0.19}, "r²SCAN+rVV10": {"it_is": "a converged saddle", "zero-point_energy_above_the_free_gas's_eV": 0.04, "gas's_wavenumbers_per_cm": [200, 400], "nearest_contacts_Å": "He···B 2.41, He···O 2.43, He···O 2.49, He···O 2.63, He···O 2.67, He···O 2.70", "gas's_Bader_charge": -0.01, "from_its_centre_to_the_untouched_film's_nearest_atom_Å": 2.23, "film's_largest_move_Å": "O 0.20", "film's_strain_energy_eV": 0.04, "film's_bonds_changed": "none", "film's_atoms_within_4_Å_of_that_centre": "B -0.85 0.04 2.25; O 0.98 -0.80 -2.07; O -0.23 1.27 2.14; O 2.45 0.66 -0.72; O -2.08 -0.16 1.66; O -1.62 -1.15 -1.83; Si -0.46 -0.53 -2.77; O -0.24 -0.97 2.94; P 2.47 -0.31 -1.94; O -0.66 1.08 -2.91; O 2.28 1.86 1.51; Si -3.12 0.79 0.85; O -2.42 2.24 0.76; Si 1.14 1.98 2.61; O -3.46 0.21 -0.61; Si 3.26 1.71 0.24; Si -3.23 -0.93 -1.73"}}, "barrier_to_diffusion_eV": {"r²SCAN+rVV10": 0.19, "rev-vdW-DF2": 0.23, "PBE0-D3(BJ)": 0.21, "r²SCAN": 0.2}, "the_step_across_that_top_in_r²SCAN+rVV10": {"gas's_move_Å": 6.3, "film's_largest_move_Å": 0.1, "smallest_ring_found_that_the_gas_passes_through": "Si₅BPO₇", "top_above_the_minima_on_its_two_sides,_at_the_relaxations'_settings_eV": [0.18, 0.18]}}, "cell 5": {"search": "The potential tried 71 windows and relaxed 11 hops among 20 sites, in 3,815 force calls. The path repeats after 16.9 Å. DFT was run at 4 of its 7 tops, and at 0 of rival paths.", "highest_top": {"energy_above_the_free_gas_eV": {"r²SCAN+rVV10": 0.11, "rev-vdW-DF2": 0.14, "PBE0-D3(BJ)": 0.11, "r²SCAN": 0.16}, "r²SCAN+rVV10": {"it_is": "a converged saddle", "zero-point_energy_above_the_free_gas's_eV": 0.04, "gas's_wavenumbers_per_cm": [230, 340], "nearest_contacts_Å": "He···O 2.48, He···O 2.56, He···O 2.62, He···O 2.62, He···O 2.70, He···P 2.80", "gas's_Bader_charge": -0.01, "from_its_centre_to_the_untouched_film's_nearest_atom_Å": 2.42, "film's_largest_move_Å": "O 0.19", "film's_strain_energy_eV": 0.02, "film's_bonds_changed": "none", "film's_atoms_within_4_Å_of_that_centre": "O 1.26 -0.87 1.94; O -1.66 -0.42 -1.90; O 0.82 1.11 -2.23; O -1.32 -1.68 1.53; O 0.67 2.61 -0.18; P 0.17 2.35 -1.51; Si 0.14 -2.02 2.14; O -1.41 2.10 -1.59; P -2.36 0.85 -1.92; O 0.69 -3.30 1.33; Si 0.57 0.38 -3.69; Si 2.85 -0.91 2.31; O -3.52 1.01 -0.92; O 0.37 -1.20 -3.66; Si -2.81 -2.28 1.40; O -3.24 -2.33 -0.18"}}, "barrier_to_diffusion_eV": {"r²SCAN+rVV10": 0.16, "rev-vdW-DF2": 0.19, "PBE0-D3(BJ)": 0.17, "r²SCAN": 0.17}, "the_step_across_that_top_in_r²SCAN+rVV10": {"gas's_move_Å": 4.0, "film's_largest_move_Å": 0.2, "smallest_ring_found_that_the_gas_passes_through": "Si₇BP₃O₁₁", "top_above_the_minima_on_its_two_sides,_at_the_relaxations'_settings_eV": [0.09, 0.15]}}}, "run_times": ["r²SCAN+rVV10 relaxation and vibrations of the free gas, in VASP (1 atoms): 45 s on 16 vCPUs (AMD EPYC).", "single points in r²SCAN+rVV10, then rev-vdW-DF2, then r²SCAN, then PBE0-D3(BJ), in VASP, 16 runs (1 to 114 atoms): 185 to 1,910 s each on 16 vCPUs (AMD EPYC, Intel Xeon).", "r²SCAN+rVV10 relaxation of the film alone, in VASP, 6 runs (113 atoms): 315 to 3,748 s each on 16 vCPUs (AMD EPYC, Intel Xeon).", "the search for sites and paths with the learned potential PET-MAD-S 1.6, 5 runs (114 atoms): 590 to 2,089 s each on 16 vCPUs (AMD EPYC, Intel Xeon).", "r²SCAN+rVV10 relaxation of the gas at a site, in VASP, 20 runs (114 atoms): 143 to 676 s each on 16 vCPUs (AMD EPYC, Intel Xeon).", "r²SCAN+rVV10 search for the saddle at a top, in VASP, 26 runs (114 atoms): 317 to 1,219 s each on 16 vCPUs (AMD EPYC, Intel Xeon).", "r²SCAN+rVV10 relaxations from both sides of the highest top, in VASP, 5 runs (114 atoms): 855 to 3,224 s each on 16 vCPUs (AMD EPYC, Intel Xeon).", "single points in r²SCAN+rVV10, in VASP, 10 runs (113 atoms): 223 to 377 s each on 16 vCPUs (AMD EPYC, Intel Xeon).", "r²SCAN+rVV10 vibrations of the gas in the held film, in VASP, 10 runs (114 atoms): 300 to 586 s each on 16 vCPUs (AMD EPYC, Intel Xeon)."]}